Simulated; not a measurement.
{"formula": "GeSi2As3", "space_group": "C2/m", "property": "band gap under pressure", "method": {"name": "r²SCAN+rVV10, from cells of slightly less and more volume with the shape and atoms relaxed, at 0 K", "program": "dft", "known_error": "In our tests of r²SCAN on nine mostly stiff crystals without moments, the gap's dE/d ln V was on average 1.0 eV from the measured one and its dE/dP 7 meV per GPa, though a soft crystal's error per GPa can be many times that."}, "notes": ["Its molecules, chains or layers are only weakly bound to one another, so the modulus, and any slope per GPa, is rough."], "caution": "The crystal's structure or ground state is in some doubt; see the notes after the results.", "structure": {"cell": {"a": 16.259, "b": 3.701, "c": 9.627, "beta": 106.33}, "sites": [["Ge", "4i", 0.2391, 0, 0.296], ["Si", "4i", 0.1294, 0, 0.4166], ["Si", "4i", 0.4334, 0, 0.9124], ["As", "4i", 0.1498, 0, 0.0443], ["As", "4i", 0.1599, 0, 0.6723], ["As", "4i", 0.4617, 0, 0.6795]], "relaxed_in": "r²SCAN+rVV10", "starting_structure": "a calculated one from the Open Quantum Materials Database"}, "values": {"gap_slope_with_pressure_meV_per_GPa": -234, "gap_slope_with_log_volume_eV": 5.22, "least_direct_gap_slope_with_log_volume_eV": 5.04, "hydrostatic_bulk_modulus_GPa": 22.3}, "ground_state": {"method": "r²SCAN+rVV10", "program": "dft", "energy_above_hull_meV_per_atom": 8, "band_gap_eV": 1.04, "magnetic_order": "none"}, "notes_on_the_results": {"notes": ["With 2% less and more volume (steps of 0.02 in ln V), and the shape and atoms relaxed, the pressure changes by +0.50 and −0.39 GPa, which is a bulk modulus of 22.3 GPa. Each 1% of volume changes a by 0.70%, b by 0.05% and c by 0.49%, and the angles too.", "The r²SCAN+rVV10 gap changes by −105 meV when squeezed and by +103 meV when stretched, so dE/d ln V is 5.22 eV and dE/dP is −234.3 meV per GPa.", "The least direct gap changes by −103 meV when squeezed and by +99 meV when stretched, so its dE/d ln V is 5.04 eV and its dE/dP is −226.3 meV per GPa.", "The remaining notes are on the crystal's structure and ground state.", "The crystal lies 8 meV per atom above another structure of this formula, one from OQMD in space group C2/m too but with its atoms arranged differently.", "At its size, the gap in r²SCAN+rVV10 is typically 20 to 40% too narrow, by our tests, and can be under half the real one."]}, "run_times": {"this_property": ["r²SCAN+rVV10 relaxation in a fixed cell, 7 runs (12 atoms, 144 k-points): from 12 s (1 step) to 59 s (5 steps) on 16 vCPUs (Intel Xeon), summing to 3.1 min.", "r²SCAN+rVV10 single point with band energies, 3 runs (12 atoms): from 4 s to 8 s (both of those: 36 k-points, bands at 40 k-points) on 16 vCPUs, summing to 19 s.", "Together these used 55 vCPU-minutes."]}}